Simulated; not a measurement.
{"formula": "BaMoO4", "space_group": "I4_1/a", "property": "the thermal expansion, the Grüneisen parameter, and the volume and bulk modulus when warm", "method": {"name": "quasi-harmonic phonons, starting from the crystal as relaxed in r²SCAN", "program": "The DFT code; the learned potential PET-OMAD; the learned potential PET-MAD; the learned potential PET-OMat", "settings": {"functional": "r2SCAN", "axes": false}, "run_in": "r²SCAN", "by_quantity": ["bulk modulus: r²SCAN, Reuss's bound at 300 K", "Grüneisen parameter: r²SCAN, quasi-harmonic to first order, at 300 K", "heat capacity: r²SCAN, quasi-harmonic to first order, at constant pressure, with the electrons' part, if any, at 300 K", "linear thermal expansion: r²SCAN, quasi-harmonic to first order, at 300 K; a mean over directions", "mean linear thermal expansion: r²SCAN, quasi-harmonic to first order; a mean over directions"], "in_general": "Phonons at a few wavevectors are calculated with the crystal pulled and pushed, after relaxing it in the chosen functional. Grüneisen's relation gives the expansion, at the volume of 0 K. Further anharmonicity and magnetic disorder are left out. For 50 simple crystals at 300 K, PBEsol and r²SCAN were typically 5–10% off measurement, and one time in ten a quarter off (Adachi, 2009; Corruccini and Gniewek, 1961; others). The DFT code gives the forces and stresses. Our own scripts take the compliance and the phonons by finite differences, and sum over the modes. Learned potentials, on structures that they relaxed, usually guide the choice of wavevectors and swelling.", "caveats": ["Learned potentials only chose its wavevectors and screened its stability.", "Here the full approximation takes each frequency as a straight line in the strain. In our test on seven cubic crystals, a fifth to a third of its rise over the first-order value came from that simplification.", "This first-order formula was chosen here over the full quasi-harmonic one because it matched measured expansions better, and this crystal may have been among those compared."]}, "caution": "Some of these results are doubtful; see the notes after them.", "values": {"mean_linear_thermal_expansion_at_300_K_by_r²SCAN_in_10⁻⁶/K": 11.7, "mean_linear_thermal_expansion_from_300_to_1000_K_by_r²SCAN_in_10⁻⁶/K": 12.5, "mean_Grüneisen_parameter_at_300_K_by_r²SCAN": 1.13, "thermal_pressure_coefficient_at_300_K_by_r²SCAN_in_MPa/K": 2.16, "Reuss_bulk_modulus_at_300_K_by_r²SCAN_in_GPa": "59.6 (and 63.2 at 0 K without vibrations)", "heat_capacity_at_constant_pressure_at_300_K_by_r²SCAN_in_J/(K·mol_of_atoms)": 19.6, "volume_at_300_K_with_vibrations_by_r²SCAN_in_Å³_per_atom": "16.98 (and 16.76 without them)", "mean_linear_thermal_expansion_at_300_K_in_the_full_quasi-harmonic_approximation_by_r²SCAN_in_10⁻⁶/K": 12.5, "share_of_the_positive_part_of_the_expansion_at_300_K_that_modes_with_a_negative_Grüneisen_parameter_cancel_by_r²SCAN_in_%": 3}, "structure": {"origin_choice": 2, "cell": {"a": 5.615, "c": 12.761}, "sites": [["Ba", "4a", 0, 0.25, 0.125], ["Mo", "4b", 0, 0.25, 0.625], ["O", "16f", 0.1209, 0.0177, 0.7025]], "relaxed_in": "r²SCAN", "starting_structure": "a measured one from the Crystallography Open Database"}, "notes_on_the_results": {"notes": ["Thermal expansion, quasi-harmonic to first order, in the DFT code with r²SCAN. The phonons are frozen waves at 2 special wavevectors, in supercells of up to 24 atoms, with the crystal pulled and pushed by up to 0.8%. The wavevectors were chosen by the learned potentials PET-OMAD and PET-MAD, which give 13.5 and 9.4 × 10⁻⁶/K for the mean coefficient, on structures that the potentials relaxed and DFT didn't. In our tests such a set typically missed a denser one's mean coefficient by 1%, and one time in ten by 4%.", "At 300 K the mean linear coefficient is 11.7 × 10⁻⁶/K. The mean coefficient is 8.3 at 100 K, 10.8 at 200 K, 12.1 at 400 K, 12.3 at 500 K, 12.6 at 700 K, 12.7 at 1000 K and 12.8 at 1300 K, and averages 12.5 from 300 to 1000 K. The modes and the stiffness are kept as at 0 K, so a real crystal's coefficient usually rises further when hot.", "At 300 K the coefficient is the mean Grüneisen parameter, 1.13, times the heat capacity, 1.90 J/(K cm³), over three times the bulk modulus, 61.7 GPa by Reuss's bound, all at the volume that zero-point motion gives at 0 K. The first two multiply to the thermal pressure coefficient, by which the pressure rises at fixed volume: 2.16 MPa/K. The full quasi-harmonic approximation, which lets the crystal soften as it swells, gives 12.5 × 10⁻⁶/K, and in insulators tends to overshoot. Here the full approximation takes each frequency as a straight line in the strain. In our test on seven cubic crystals, a fifth to a third of its rise over the first-order value came from that simplification.", "The lowest third of the modes, at 93 cm⁻¹ on average and with 47% of their kinetic energy on Ba, have a Grüneisen parameter of 1.57, and add 6.8 × 10⁻⁶/K to the mean coefficient. For the middle third (245 cm⁻¹, 88% on O) those are 1.00 and 3.9, and for the highest (686 cm⁻¹, 87% on O) 0.45 and 0.9. In our test, a finer set of wavevectors typically moved such a parameter by under 0.1, but by up to 0.4, and a frequency by up to 6%. Modes with a negative Grüneisen parameter cancel 3% of what the rest adds.", "Zero-point motion changes the static crystal's volume by +0.55%, and warming to 300 K by a further +0.76%, which makes 16.98 Å³ per atom. That takes the bulk modulus from the static crystal's 63.2 GPa to 59.6. The heat capacity at 300 K is 19.3 J/(K·mol of atoms) at constant volume, and 19.6 at constant pressure.", "The calculated modes' frequencies follow, in cm⁻¹ at the volume of 0 K, with each one's Grüneisen parameter under an even pressure in brackets. At the zone-boundary point q = (0, 0, 1), which stands for 50.0% of the zone: 2 × 48 (−0.80), 2 × 65 (2.12), 2 × 92 (1.64), 2 × 95 (1.90), 2 × 113 (2.03), 2 × 125 (1.26), 2 × 149 (2.76), 2 × 165 (0.79), 2 × 178 (1.63), 2 × 316 (0.36), 2 × 321 (0.17), 2 × 340 (0.57), 2 × 364 (0.39), 2 × 366 (0.85), 2 × 792 (0.31), 2 × 818 (0.29), 2 × 872 (0.28), 2 × 907 (0.29). At q = (1/2, 0, 1/2), which stands for 50.0% of the zone: 57 (−0.04), 66 (1.27), 73 (1.93), 73 (1.00), 81 (1.74), 101 (2.42), 101 (2.38), 104 (2.27), 114 (1.97), 119 (2.19), 126 (1.66), 131 (2.64), 149 (1.04), 152 (1.93), 172 (0.63), 174 (1.08), 179 (2.09), 200 (1.47), 288 (−0.11), 313 (0.47), 319 (0.35), 326 (0.58), 332 (0.67), 335 (0.27), 357 (0.46), 360 (0.68), 367 (0.44), 370 (0.55), 800 (0.28), 801 (0.27), 812 (0.25), 815 (0.30), 835 (0.30), 902 (0.30), 2 × 906 (0.28). Here q is in the reciprocal axes of the conventional cell.", "In DFT the crystal is stable at the wavevectors that were calculated, near the volume that zero-point motion gives it, and hasn't been tested elsewhere. It is stable throughout the zone in the learned potentials PET-OMAD, PET-MAD and PET-OMat, on structures that the potentials relaxed and DFT didn't. Left out are defects, melting and other changes of phase, and any anharmonicity beyond the modes' shift with strain."], "on_the_method": {"caveats": ["The wavevectors were chosen by the learned potentials PET-OMAD and PET-MAD, which give 13.5 and 9.4 × 10⁻⁶/K for the mean coefficient, on structures that the potentials relaxed and DFT didn't. In our tests such a set typically missed a denser one's mean coefficient by 1%, and one time in ten by 4%.", "For the middle third (245 cm⁻¹, 88% on O) those are 1.00 and 3.9, and for the highest (686 cm⁻¹, 87% on O) 0.45 and 0.9. In our test, a finer set of wavevectors typically moved such a parameter by under 0.1, but by up to 0.4, and a frequency by up to 6%."]}}, "run_times": {"this_calculation": ["The learned potential PET-OMAD, relaxation, and quasi-harmonic phonons in supercells (12-atom unit cell): 52 s on 4 vCPUs (AMD EPYC).", "The learned potential PET-MAD, relaxation, and quasi-harmonic phonons in supercells (12-atom unit cell): 62 s on 4 vCPUs (AMD EPYC).", "The learned potential PET-OMat, relaxation, and quasi-harmonic phonons in supercells (12-atom unit cell): 49 s on 4 vCPUs (AMD EPYC).", "r²SCAN single point, 60 runs: from 15 s (12 atoms, 128 k-points) to 2.5 min (24 atoms, 24 k-points) on 4 vCPUs (Intel Xeon), summing to 90 min.", "Together these used 6.2 vCPU-hours."]}}